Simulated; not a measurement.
{"formula": "ZrNF", "space_group": "P2_1/c", "property": "surface energy and band edges", "of": {"face": "(0 1 1)", "termination": "F, with ZrN2 at 0.31 Å beneath it as cut"}, "method": {"name": "r²SCAN on a slab, with HSE06 for the band edges that are marked so", "program": "dft", "known_error": "In our tests on ten faces, ionisation energies were on average 0.4 eV off in HSE06 and 0.8 in r²SCAN, and up to 1.1 and 1.7 too low (MgO), and seven faces' affinities 0.3 and 0.4 eV off on average, and up to 0.9 and 1.2; the surface energy is untested."}, "notes": ["The cut breaks 9.9 Zr–N (2.11 to 2.16 Å) and 4.9 Zr–F (2.37 Å) bonds per nm², for the two new faces together.", "The slab is bare and stoichiometric. A learned potential (PET-OMat) chose its cut and starting positions, from which r²SCAN relaxed it, with its middle held. A reconstruction may have been missed.", "The remaining notes are on the crystal's structure and ground state.", "The gap in r²SCAN is typically 20 to 30% too narrow, by our tests."], "structure": {"cell": {"a": 5.376, "b": 5.323, "c": 5.395, "beta": 99.98}, "sites": [["Zr", "4e", 0.1796, 0.0214, 0.2848], ["N", "4e", 0.0374, 0.7473, 0.5092], ["F", "4e", 0.4508, 0.1708, 0.6591]], "relaxed_in": "r²SCAN", "starting_structure": "a calculated one from the Materials Project", "slab": {"atoms": 60, "thickness_A": 18.8, "surface_cell": {"a": 5.38, "b": 7.58, "gamma": 97.1}}}, "values": {"surface_energy_J_per_m2": 1.25, "ionisation_energy_eV": 5.18, "electron_affinity_eV": 2.61, "ionisation_energy_hse06_eV": 5.62, "electron_affinity_hse06_eV": 2.33, "gap_at_face_eV": 2.57, "tensile_surface_stress_averaged_over_directions_N_per_m": 0.7, "outer_atoms_move_out_from_slab_middle_A": {"F": -0.21}}, "ground_state": {"method": "r²SCAN", "program": "dft", "energy_above_hull_meV_per_atom": 0, "magnetic_order": "none"}, "run_times": {"this_property": ["The learned potential PET-OMat, first guess at the structure, which DFT may not use (12 atoms): 11 s on 4 vCPUs (AMD EPYC).", "The learned potential PET-OMat, screening and relaxations of candidate slabs, 3 runs (at most 128 atoms): from 1.9 min (1 face) to 7.2 min (15 faces) on 16 vCPUs (AMD EPYC), summing to 12 min.", "r²SCAN relaxation in a fixed cell, 2 runs (24 atoms, 12 k-points, cell with vacuum, 6 steps): 14 to 16 s each on 4 vCPUs.", "r²SCAN single point, 3 runs: from 11 s (12 atoms, 80 k-points) to 20 s (24 atoms, 16 k-points, cell with vacuum) on 4 vCPUs, summing to 44 s.", "r²SCAN relaxation in a fixed cell, 6 runs (cell with vacuum): from 13 s (36 atoms, 12 k-points, 5 steps) to 30 s (72 atoms, 9 k-points, 5 steps) on 16 vCPUs (AMD EPYC), summing to 2.1 min.", "r²SCAN single point, 6 runs (cell with vacuum): from 10 s (48 atoms, 9 k-points) to 21 s (60 atoms, 12 k-points) on 16 vCPUs (AMD EPYC), summing to 89 s.", "r²SCAN single point, 6 runs: from 7 s (12 atoms, 72 k-points) to 19 s (48 atoms, 4 k-points, cell with vacuum) on 4 vCPUs (AMD EPYC), summing to 74 s.", "r²SCAN single point with band energies, 4 runs (cell with vacuum): from 23 s (36 atoms, 16 k-points, bands at 28 k-points) to 43 s (72 atoms, 9 k-points, bands at 20 k-points) on 16 vCPUs (AMD EPYC), summing to 2.2 min.", "r²SCAN single point with band energies, 2 runs (12 atoms, bands at 1 k-point): 6 s (72 k-points) and 6 s (54 k-points) on 4 vCPUs (AMD EPYC).", "HSE06 single point with band energies (12 atoms, 72 k-points, bands at 5 k-points): 16 s on 16 vCPUs (AMD EPYC).", "HSE06 single point, 4 runs (cell with vacuum): from 23 s (24 atoms, 9 k-points) to 47 s (48 atoms, 4 k-points) on 16 vCPUs (AMD EPYC), summing to 2.4 min.", "Together these used 5.5 vCPU-hours.", "These runs were for 4 cuts of its faces together."]}}